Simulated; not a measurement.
{"formula": "Ca3Si2O7", "space_group": "Ima2", "property": "orbital make-up of the electronic states", "method": {"name": "r²SCAN, with Löwdin's projections of the states", "program": "our DFT code", "known_error": "In our tests on 61 crystals, our DFT code and VASP agreed within 0.05 eV on a centre and 1 point on a share nine times in ten, but another choice of orbitals often changes a share by 10 to 60% of itself, and typically moves a centre by 0.1 eV, or by 0.3 for an early metal's d and 0.7 for a metal's p."}, "notes": ["Our DFT code projects the states on free atoms' orbitals, made orthogonal by Löwdin's method, and our own script averages over energy, so counts and shares are approximate.", "A shell's centre is the mean energy of the middle 80% of its filled states, over all its element's atoms, and its marks are the means around their 10% and 90% points. Its count includes its share of the bonds, so a formally empty shell has one too.", "What a shell has below the lowest energy that is counted, as in the 2s bands of N, O and F, is left out, so its count can be short.", "Energies are from the valence-band top, and states are counted down to −12 eV. A shell may have gaps between its marks, so its centre is a mean and needn't be a level. Weight in a distant band can pull a mark far out, and the centre too.", "The shares of the highest filled and the lowest empty state are means over any states that are degenerate with them. Those within 0.3 eV can differ, since a flatter band nearby can outweigh that state.", "The empty d shell of Ca is projected on for the shares, and not for the counts.", "The d shell of Ca is wide enough to take in part of the neighbours' states, so its weight in the filled states can be too high.", "The remaining notes are on the crystal's structure and ground state.", "The gap in r²SCAN is typically 20 to 30% too narrow, by our tests."], "caution": "Some of these results are doubtful; see the notes after them.", "structure": {"cell": {"a": 21.969, "b": 5.085, "c": 11.436}, "sites": [["Ca", "4a", 0, 0, 0], ["Ca", "4b", 0.25, 0.0011, 0.2983], ["Ca", "8c", 0.1043, 0.5031, 0.2299], ["Ca", "8c", 0.1682, 0.5032, 0.5231], ["Si", "4a", 0, 0, 0.2527], ["Si", "4b", 0.25, 0.5728, 0.1091], ["Si", "8c", 0.1004, 0.0588, 0.4204], ["O", "4b", 0.25, 0.2472, 0.6095], ["O", "4b", 0.25, 0.7078, 0.9779], ["O", "8c", 0.041, 0.1878, 0.3428], ["O", "8c", 0.0419, 0.6788, 0.6716], ["O", "8c", 0.0917, 0.1931, 0.5476], ["O", "8c", 0.0962, 0.7426, 0.4156], ["O", "8c", 0.1589, 0.1982, 0.3583], ["O", "8c", 0.1912, 0.7032, 0.1759]], "relaxed_in": "r²SCAN", "starting_structure": "a measured one from the Crystallography Open Database"}, "values": {"filled_shells": {"Si 3p": {"electrons_per_atom": 0.9, "centre_eV": -3.45, "lower_mark_eV": -5.6, "upper_mark_eV": -1.7}, "O 2p": {"electrons_per_atom": 5.3, "centre_eV": -1.88, "lower_mark_eV": -4.5, "upper_mark_eV": -0.3}}, "shares_within_0.3_eV_of_the_valence_band_top_percent": {"O 2p": 95, "Ca 3d": 3, "the rest": 2}, "shares_within_0.3_eV_of_the_conduction_band_bottom_percent": {"Ca 3d": 13, "O 2p": 4, "Si 3p": 1, "the rest": 82}, "shares_of_the_highest_filled_state_percent": {"O 2p": 97, "Ca 3d": 1, "the rest": 2}, "shares_of_the_lowest_empty_state_percent": {"Ca 3d": 11, "O 2p": 2, "Si 3p": 1, "the rest": 86}}, "ground_state": {"method": "r²SCAN", "program": "our DFT code", "energy_above_hull_meV_per_atom": 1, "magnetic_order": "none"}, "notes_on_the_results": {"notes": ["The rest of the states lies in shells that aren't named, such as most elements' outer s, or in no orbital, as between the atoms. At the conduction-band bottom it is so large that the named shells are a poor description. Most metals' empty p shells aren't projected on, so their neighbours' counts and shares take in part of that weight."]}, "run_times": {"this_property": ["Our DFT code, r²SCAN single point with density of states, 2 runs (48 atoms, 5×5×5 k-mesh, 11×11×11 k-mesh for the density of states): 10 to 19 min each on 16 vCPUs (AMD EPYC).", "Of these, the runs added for the analysis of the shells used 2.7 vCPU-hours.", "Of these, the runs added for the analysis of the band edges used 5.2 vCPU-hours."]}}